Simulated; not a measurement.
{"material": "amorphous Ge₃₄As₂₉Se₃₇", "family": "selector and phase-change alloys", "design": {"base": "Ge", "second": "Se", "second_percent": 37, "third": "As", "third_percent": 29, "fourth": null, "fourth_percent": 0}, "nominal_atomic_percent": {"As": 29.0, "Ge": 34.0, "Se": 37.0}, "method": "A learned potential (a NEP) cooled 6 melts of about 100 atoms (starting temperature 1200 K) at 0.7 K/ps, under 0.3 GPa, and another, PET-MAD, annealed them. r²SCAN+rVV10 then relaxed each glass's atoms and volume at 0 K. The melts were cooled under a load, which was chosen to bring six trial glasses near their measured densities. So fast a quench leaves more disorder than a real glass has, and the composition may really crystallise or unmix. VASP then calculated the cells in r²SCAN+rVV10 at one k-point, without spin. A cell counts as relaxed if no force is over 0.15 eV/Å. A learned potential proposes how the ions follow a strain or a field, and directions in which it slides are pinned. That can leave one cell's modulus a fifth too high. The moduli are Voigt's averages, an upper bound. Neighbours are counted within 0.4 Å of the sum of their covalent radii but not across four-membered rings, and their means are over the atoms. The mean bond length averages each kind of bond's median. The formation energy is from the elements' crystals and molecules, whose runs had their own cutoff and k-meshes, with no correction. The electrons' responses are plain r²SCAN's. The spectrum is of independent electrons on a finer mesh, with the empty bands raised by HSE06's shift. Tauc's line is fitted where α is 100,000 to 400,000 per cm. The index is at 1550 nm, from that spectrum alone. The index leaves out the defects' absorption, below the Tauc gap or under 0.25 eV in r²SCAN. A nearly gapless cell's index can be a fifth from the others'.", "check_against_measurements": {"summary": "Against measurements on chalcogenide films and glasses, this method's mean error, and its root-mean-square error in a change, were: density 3% low and 4% (32 cases, and 1 with no value); Young's modulus 14% low and 20% (32 cases); index 7% high and 11% (18 cases); dielectric constant κ 4% high and 24% (8 cases, and 2 with no value); Tauc gap 22% low and 29% (27 cases). Over amorphous materials of all sorts, they were 1% high and 2% for 50 bond lengths, and 1% high and 13% for 53 coordination numbers. Between like materials the Tauc gap did no better than predicting no change. There were too few cases to judge dielectric constant κ. No formation energy or thermal conductivity was compared.", "properties": {"density": {"bar": "met", "least_change_taken_as_resolved": "10%"}, "Young's modulus": {"bar": "missed, with an error in a change of 20%, against a bar of 13% and 44% for predicting no change", "least_change_taken_as_resolved": "22%"}, "refractive index": {"bar": "missed, with an error in a change of 11%, against a bar of 3.5% and 22% for predicting no change", "least_change_taken_as_resolved": "13%"}, "mean bond length": {"bar": "missed, with an error in a change of 2.7% among films, against a bar of 2% and 22% for predicting no change", "least_change_taken_as_resolved": "4%"}, "mean coordination number": {"bar": "missed, with an error in a change of 13% (15% among films), against a bar of 10% and 69% for predicting no change", "least_change_taken_as_resolved": "17%"}}, "failed": {"Tauc gap, between like materials": "an error in a change of 29%, against a bar of 9% and 24% for predicting no change"}}, "remarks": ["Tauc's line is fitted to the cells' mean r²SCAN spectrum of independent electrons, raised by that much, where α is 100,000 to 400,000 cm⁻¹."], "density_g_per_cm3": {"mean": 4.704, "standard_error": 0.033, "cells": 6}, "youngs_modulus_gpa": {"mean": 30.735, "standard_error": 1.084, "cells": 6}, "refractive_index": {"mean": 3.688, "standard_error": 0.118, "cells": 4}, "static_dielectric_constant": {"mean": 17.113, "standard_error": 1.416, "cells": 4}, "tauc_gap_ev": {"mean": 0.894, "standard_error": 0.016, "cells": 4}, "mean_coordination": {"mean": 2.98, "standard_error": 0.009, "cells": 6}, "mean_bond_length_angstrom": {"mean": 2.452, "standard_error": 0.003, "cells": 6}, "formation_energy_ev_per_atom": {"mean": -0.052, "standard_error": 0.003, "cells": 6}, "reuss_lower_bound_on_youngs_modulus_gpa": 28.842, "neighbours": {"As": {"As": {"number": 1.345, "median_distance_angstrom": 2.484}, "Ge": {"number": 1.437, "median_distance_angstrom": 2.492}, "Se": {"number": 0.351, "median_distance_angstrom": 2.419}}, "Ge": {"As": {"number": 1.225, "median_distance_angstrom": 2.492}, "Ge": {"number": 0.451, "median_distance_angstrom": 2.545}, "Se": {"number": 2.059, "median_distance_angstrom": 2.415}}, "Se": {"As": {"number": 0.275, "median_distance_angstrom": 2.419}, "Ge": {"number": 1.892, "median_distance_angstrom": 2.415}}}, "spectrum": {"note": "Near and below the gap it includes the defect states that so fast a quench leaves.", "photon_energy_ev": [0.4, 0.9, 1.4, 1.9, 2.4, 2.9, 3.4, 3.9], "epsilon_2": [0.0, 2.638, 3.692, 6.306, 8.451, 10.062, 11.223, 11.882]}, "notes_on_the_results": {"remarks": ["HSE06's highest filled and lowest empty levels at Γ, which may be a defect's, lie 0.74, 1.02, 0.64, 0.93 eV apart in the cells. It puts the six levels on each side of the gap 0.36 eV further apart, on average, than r²SCAN does.", "The cells' own indices are 3.816, 3.398, 3.930, 3.587, and those cells' mean density is 4.723 g/cm³."]}, "run_times": ["melt and quench on a learned NEP in LAMMPS, and an anneal on PET-MAD-S 1.6, 6 runs (97 to 103 atoms): 898 to 1,317 s each on 4 vCPUs (AMD EPYC, Intel Xeon).", "r²SCAN+rVV10 relaxation in VASP, 6 runs (97 to 103 atoms): 336 to 1,384 s each on 16 vCPUs (AMD EPYC, Intel Xeon).", "r²SCAN response to a field in VASP, 4 runs (97 to 103 atoms): 1,528 to 2,965 s each on 16 vCPUs (AMD EPYC, Intel Xeon).", "r²SCAN+rVV10 force constants in VASP, 4 runs (97 to 103 atoms): 422 to 604 s each on 16 vCPUs (AMD EPYC).", "r²SCAN+rVV10 elastic constants in VASP, 6 runs (97 to 103 atoms): 577 to 1,021 s each on 16 vCPUs (AMD EPYC, Intel Xeon).", "HSE06 levels in VASP, 4 runs (97 to 103 atoms): 107 to 213 s each on 16 vCPUs (AMD EPYC, Intel Xeon).", "r²SCAN optical spectrum in VASP, 4 runs (97 to 103 atoms): 375 to 572 s each on 16 vCPUs (AMD EPYC)."]}